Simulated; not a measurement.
{"formula": "Cu4Zn5Si", "space_group": "C2/m", "property": "orbital make-up of the electronic states", "method": {"name": "r²SCAN, with Löwdin's projections of the states", "program": "our DFT code", "known_error": "In our tests on 61 crystals, our DFT code and VASP agreed within 0.05 eV on a centre and 1 point on a share nine times in ten, but another choice of orbitals often changes a share by 10 to 60% of itself, and typically moves a centre by 0.1 eV, or by 0.3 for an early metal's d and 0.7 for a metal's p."}, "notes": ["Our DFT code projects the states on free atoms' orbitals, made orthogonal by Löwdin's method, and our own script averages over energy, so counts and shares are approximate.", "A shell's centre is the mean energy of the middle 80% of its filled states, over all its element's atoms, and its marks are the means around their 10% and 90% points. Its count includes its share of the bonds, so a formally empty shell has one too.", "In our tests against measurement (in arXiv:1505.05245 and arXiv:2007.11150), r²SCAN put the d states of Zn and Cd 1.6 to 3.2 eV too high.", "Energies are from the Fermi level, and states are counted down to −12 eV, or −17 for Zn 3d and Si 3p. A shell may have gaps between its marks, so its centre is a mean and needn't be a level. Weight in a distant band can pull a mark far out, and the centre too.", "Densities of states are of both spins, and are converged to about 5%, except beside narrow peaks and in dips. Those at the Fermi level are averaged over about 0.1 eV, so beside a steep edge they take in its tail."], "caution": "Some of these results are doubtful; see the notes after them.", "values": {"filled_shells": {"Cu 3d": {"electrons_per_atom": 9.8, "centre_eV": -3.76, "lower_mark_eV": -5.1, "upper_mark_eV": -2.7}, "Zn 3d": {"electrons_per_atom": 10.0, "centre_eV": -7.69, "lower_mark_eV": -8.2, "upper_mark_eV": -7.0}, "Si 3p": {"electrons_per_atom": 3.7, "centre_eV": -4.14, "lower_mark_eV": -7.9, "upper_mark_eV": -0.7}}, "states_at_the_fermi_level_per_eV_per_atom": 0.26, "mean_states_per_eV_per_atom_in_ranges_from_the_fermi_level": {"−1.5 to 0 eV": 0.3, "−0.3 to 0 eV": 0.28, "0 to 0.3 eV": 0.25, "0 to 1.5 eV": 0.23}, "shares_at_the_fermi_level_percent": {"Si 3p": 17, "Cu 3d": 13, "Zn 3d": 1, "the rest": 69}, "states_at_the_fermi_level_per_eV_per_atom_of_its_element": {"Cu 3d": 0.083, "Zn 3d": 0.007, "Si 3p": 0.45}}, "structure": {"cell": {"a": 12.826, "b": 3.865, "c": 6.147, "beta": 117.63}, "sites": [["Cu", "4i", 0.1718, 0, 0.4297], ["Cu", "4i", 0.4844, 0, 0.7131], ["Zn", "2a", 0, 0, 0], ["Zn", "4i", 0.3176, 0, 0.2624], ["Zn", "4i", 0.3349, 0, 0.87], ["Si", "2c", 0, 0, 0.5]], "relaxed_in": "r²SCAN", "starting_structure": "a calculated one from the Alexandria database"}, "ground_state": {"method": "r²SCAN", "program": "our DFT code", "energy_above_hull_meV_per_atom": 89, "magnetic_order": "none"}, "notes_on_the_results": {"notes": ["Within 1.5 eV of the Fermi level the density of states, per eV and atom and averaged over about 0.1 eV, is highest (0.34) at the lower end of that range. Within 1.5 eV of the Fermi level it is lowest (0.20) at +0.85 eV.", "The rest of the states lies in shells that aren't named, such as most elements' outer s, or in no orbital, as between the atoms. At the Fermi level it is so large that the named shells are a poor description. Most metals' empty p shells aren't projected on, so their neighbours' counts and shares take in part of that weight."]}, "run_times": {"this_property": ["Our DFT code, r²SCAN single point with density of states (10 atoms, 700 k-points, 3,888-point k-mesh for the density of states): 2.4 min on 16 vCPUs (Intel Xeon)."]}}